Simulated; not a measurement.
{"formula": "NaIO4", "space_group": "I4_1/a", "property": "the electronic and static permittivities, Born charges and optical vibrations at Γ", "method": {"name": "the dielectric response, starting from the crystal as relaxed in PBEsol", "program": "our DFT code", "run_in": "PBEsol", "as_run": ["Our DFT code calculated the response to a field and the vibrations at Γ by perturbation theory in PBEsol, for the relaxed crystal."], "by_quantity": ["birefringence: PBEsol, of the electrons alone, at long wavelengths; in size", "refractive index: PBEsol, of the electrons alone, at long wavelengths"], "in_general": "Perturbation theory gives the electronic permittivity and, except in most magnets, the Born charges. Where it can't take the ground state's functional, another stands in. Harmonic vibrations give the ions' part. Against measurements, r²SCAN's electronic permittivity was typically 5% off (HSE06's 2%), at worst 31% high or 66% low, and the top frequency 3%. Across 120 crystals, r²SCAN's static permittivity was typically 4% off below 20, and 21% above. Our DFT code gives the electrons' response and force constants. A repeat uses VASP. Our own scripts take slopes where runs give only forces or Berry phases, impose symmetry and sum rules, find the modes, and apply Gonze and Lee's formulas."}, "notes": ["Our DFT code calculated the response to a field and the vibrations at Γ by perturbation theory in PBEsol, for the relaxed crystal."], "structure": {"origin_choice": 2, "cell": {"a": 5.345, "c": 11.77}, "sites": [["Na", "4a", 0, 0.25, 0.125], ["I", "4b", 0, 0.25, 0.625], ["O", "16f", 0.1537, 0.0146, 0.7077]], "relaxed_in": "PBEsol", "starting_structure": "a measured one from the Crystallography Open Database"}, "values": {"electronic_permittivity": 3.31, "static_permittivity": 9.3, "refractive_index": 1.819, "birefringence": 0.068, "lowest_optical_vibration_at_Γ_in_cm⁻¹": 87, "highest_vibration_at_Γ_without_the_longitudinal_shift_in_cm⁻¹": 818, "highest_vibration_at_Γ_with_the_longitudinal_shift_in_cm⁻¹": 842}, "notes_on_the_results": {"notes": ["Electronic permittivity ε∞, with the ions held: 3.22 in the plane of a and b and 3.47 along c, with a mean of 3.31. Well below the gap and above the vibrations, the mean gives a refractive index of 1.819, and the birefringence is 0.068, with the higher index for a field along c.", "Born charges in e, as means over directions: Na +1.31, I +3.82 (principal values +3.44, +3.44 and +4.57), O −1.28 (principal values −1.79, −1.08 and −0.97).", "Static permittivity, with the ions free and the cell held: 9.15 in the plane of a and b and 9.50 along c, with a mean of 9.27. Of the 5.96 that the ions add to the mean, 2.26 comes from the vibration at 116 cm⁻¹ (kinetic energy 82% O and 18% Na), 1.23 from that at 207 cm⁻¹ (85% O and 14% I) and 0.94 from that at 148 cm⁻¹ (71% Na and 21% O). The polar vibrations' mean frequency, weighted by what each adds and taken over inverse squares, is 145 cm⁻¹.", "Optical vibrations at Γ, without the longitudinal shift, run from 87 to 818 cm⁻¹, and number 33. The lowest one's kinetic energy is 71% I, 18% O and 11% Na, and the highest one's 84% O and 16% I. With the field that a long polar wave brings, the highest frequency in any direction is 842 cm⁻¹."]}, "run_times": {"this_calculation": ["Our DFT code, PBEsol DFPT Γ-point phonons, permittivity and Born charges with their ground state (12 atoms, 5×5×5 k-mesh, 6×6×6 k-mesh for the field's response in a reduced basis): 1.7 min on 16 vCPUs (Intel Xeon)."]}}